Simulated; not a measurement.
{"material": "amorphous SiO₂/largely crystalline HfO₂ with an oxide layer of 50% Ga and 50% V", "family": "dipole layers between amorphous silica and largely crystalline hafnia", "design": {"dopant": "V", "codopant": "Ga", "share": 50}, "added_cations_1e14_per_cm2": {"Ga": 3.63, "V": 3.63}, "method": "Learned potentials made this structure. NEP89 quenched the two films, and PET-MAD relaxed them, and then, with every mass set to 25 u, melted the middle of the stack at 5000 K, held it at 3200 K for 4.5 ps, cooled it to 1400 K in 9 ps and then to 100 K, and relaxed it. r²SCAN at 500 eV (PAW, Γ point, dipole correction) then relaxed it for up to 12 steps, towards 0.12 eV/Å. Atoms tagged 0 stayed where the potentials put them, and those tagged 2 moved as one body. The undoped stacks' and crystalline oxides' values were calculated beforehand in the DFT code, with the same PAW files. A threshold shift is the vacuum step of a blank, which is the same stack with a layer of HfO₂, less this stack's.", "check_against_measurements": "This method missed its check: for six elements, differences between mean shifts were 0.32 V off, where 0.25 was allowed and predicting no change gives 0.44. That supports a large change's direction, and not its size. The other quantities are unchecked. No measured shift was compared for Ga. No measured shift was compared for V.", "limits": "There is no silicon channel, gate metal or fixed charge, and the layer was put at the interface by hand. The potentials have no explicit long-range electrostatics. PET-MAD's energies favour large dipoles more than r²SCAN's do, so it probably exaggerates differences between layers. The slab's free faces can set its gap. The melt's height is fixed by an assumed volume for each oxide, which the added thickness mostly repeats.", "note": "This is one small glass. Its step scatters from glass to glass by 0.6 to 1.2 V, depending on the layer, so only the mean of many is a prediction. A state's shares are as the DFT code divides it among the atoms, and another division would give other shares.", "zero_of_the_shifts": "The blank only adds HfO₂ to HfO₂, which should shift nothing, yet its vacuum step lies 0.26 ± 0.05 V from that of the stack with no layer, for an unknown cause. So the zero of these shifts is unsure by about that much, and those from the blank were mostly more negative than the measured ones. This layer's mean shift is negative from the blank and positive from the stack with no layer, so the calculation doesn't show which way it moves a threshold.", "threshold_shift_of_all_cells_V": {"mean": -0.063, "standard_error": 0.073, "cells": 124, "mean_from_the_stack_with_no_layer": 0.216}, "r2SCAN": {"vacuum_step_hafnia_less_silica_eV": -0.125, "slab_gap_eV": 2.323, "highest_filled_state_shares": {"O": 0.95, "Si": 0.0, "Hf": 0.04, "V": 0.0, "Ga": 0.0}, "lowest_empty_state_shares": {"O": 0.27, "Si": 0.01, "Hf": 0.01, "V": 0.7, "Ga": 0.0}, "threshold_shift_V": -1.493, "largest_force_left_eV_per_angstrom": 0.072, "dopants": {"Ga": {"effective_coordination_number": 4.08, "oxygen_bond_angstrom": 1.88, "share_of_its_oxygens_on_Si": 0.29, "share_of_its_oxygens_on_Hf": 0.64}, "V": {"effective_coordination_number": 3.81, "oxygen_bond_angstrom": 1.711, "share_of_its_oxygens_on_Si": 0.27, "share_of_its_oxygens_on_Hf": 0.4}}, "Si_O_Si_bridges": 41, "oxygens_on_one_Si": 13, "O_O_bonds": 0}, "structure_from_the_learned_potentials": {"cell_angstrom": [10.5, 10.5, 29.0], "elements": "O O O O Si O Si O O O O O Si O O Si Si Si O Si Si O O O Si O Si O O Si O O O Si O O O O O Si Si O O Si O O O O O Si Si O O O O O O Si Si O Si O O O Si Si O O Si O O Si O O Hf Hf O O O O O O O O O Hf Hf O Hf O Hf Hf Hf Hf O O Hf O Hf O O O O O O O O Hf Hf O Hf Hf Hf O O O Hf O O O O O O Hf O Hf O O O O O O Hf Hf O O O Hf O O O O Hf Hf V O Ga O V O O O V O O Ga O O O Ga V Ga O O O O O O", "tags": "101100001101111010111001000011101101111100010001011101000000111001010010112112121122211212111222212212111212222211222221211211111212212111122212111111111111111111111111", "positions_angstrom": [[3.094, 5.926, 10.636], [8.443, 6.073, 7.692], [3.88, 5.743, 16.527], [3.17, 2.136, 13.251], [9.724, 2.888, 8.174], [2.887, 0.908, 7.878], [4.263, 3.494, 6.846], [10.034, 6.24, 5.683], [0.856, 9.101, 10.011], [1.664, 0.328, 11.91], [4.219, 4.968, 6.179], [8.161, 6.243, 10.207], [3.615, 1.782, 9.069], [5.558, 5.748, 9.581], [0.962, 2.839, 12.113], [7.697, 0.242, 5.704], [2.232, 1.842, 11.964], [8.454, 5.959, 6.059], [6.436, 5.261, 12.077], [10.081, 7.287, 13.017], [5.842, 8.231, 16.581], [3.634, 6.554, 8.041], [2.22, 6.694, 5.877], [9.962, 1.154, 13.476], [1.938, 1.7, 6.792], [7.77, 4.581, 5.469], [6.352, 8.117, 5.963], [4.83, 7.526, 5.819], [7.538, 4.025, 9.763], [5.905, 0.443, 10.391], [4.465, 8.104, 10.0], [3.028, 2.708, 6.09], [8.925, 8.791, 8.833], [8.727, 5.298, 9.047], [8.655, 2.882, 6.986], [9.086, 1.981, 9.374], [5.44, 7.94, 12.483], [8.514, 7.224, 12.653], [2.916, 2.031, 10.497], [8.103, 2.565, 10.526], [7.491, 9.409, 8.347], [9.236, 10.458, 5.26], [0.541, 7.594, 7.777], [1.332, 9.314, 11.572], [6.641, 9.567, 5.231], [3.904, 3.24, 8.438], [10.012, 4.357, 8.808], [6.829, 9.803, 9.75], [6.643, 8.289, 7.546], [4.121, 6.561, 9.581], [6.764, 5.399, 10.559], [2.788, 8.522, 11.899], [7.672, 0.173, 7.338], [0.207, 8.762, 12.588], [0.144, 10.117, 7.545], [0.609, 8.67, 5.376], [5.844, 3.1, 6.675], [0.024, 8.908, 8.625], [0.727, 7.261, 6.177], [7.322, 1.73, 5.151], [10.06, 2.67, 12.913], [2.138, 3.946, 15.444], [0.649, 6.262, 12.36], [1.306, 0.767, 5.62], [0.179, 10.134, 5.914], [4.452, 8.707, 11.509], [0.671, 2.4, 7.593], [9.842, 3.716, 14.12], [3.73, 6.478, 6.443], [7.495, 7.1, 5.417], [5.034, 1.058, 9.205], [7.357, 3.101, 6.058], [7.994, 3.401, 19.268], [2.304, 1.823, 19.436], [7.426, 7.118, 23.421], [1.053, 3.454, 19.734], [8.101, 9.754, 14.274], [8.574, 1.868, 23.848], [8.915, 3.028, 11.797], [8.9, 3.619, 22.035], [7.359, 2.578, 14.247], [2.388, 4.376, 18.629], [3.324, 5.364, 23.846], [0.926, 3.615, 21.843], [0.887, 8.867, 23.801], [3.486, 8.758, 18.493], [1.062, 0.118, 19.612], [8.575, 8.866, 23.849], [9.023, 1.905, 18.048], [6.175, 3.62, 21.836], [6.782, 6.735, 13.433], [8.651, 9.157, 18.472], [0.762, 7.317, 19.642], [7.426, 3.618, 23.422], [3.33, 8.871, 23.845], [6.134, 8.869, 23.79], [4.766, 8.87, 22.315], [10.42, 5.394, 20.026], [10.018, 8.868, 22.326], [3.329, 1.868, 23.844], [10.081, 0.173, 18.226], [3.645, 3.618, 22.028], [10.266, 1.826, 20.177], [3.194, 1.637, 16.146], [4.826, 8.757, 20.181], [3.65, 7.118, 22.035], [10.398, 5.826, 16.949], [4.765, 1.87, 22.315], [7.429, 0.117, 23.422], [0.885, 1.869, 23.803], [10.017, 1.869, 22.327], [2.179, 3.616, 23.425], [6.028, 0.018, 19.753], [4.816, 3.554, 15.218], [8.898, 7.121, 22.03], [6.129, 5.369, 23.792], [2.179, 7.118, 23.426], [6.176, 7.116, 21.834], [0.928, 7.121, 21.842], [7.254, 8.91, 16.954], [3.649, 0.121, 22.028], [5.242, 5.395, 20.222], [1.86, 7.297, 15.819], [2.184, 0.118, 23.427], [4.259, 8.721, 16.229], [6.361, 7.064, 19.663], [3.535, 6.333, 13.676], [10.385, 3.46, 18.108], [5.255, 1.854, 20.26], [0.882, 5.372, 23.794], [6.551, 5.046, 17.933], [8.572, 5.371, 23.845], [4.763, 5.368, 22.317], [6.011, 3.629, 19.582], [6.133, 1.871, 23.789], [7.315, 8.892, 19.942], [10.334, 8.098, 17.792], [1.913, 5.311, 17.026], [5.346, 7.574, 18.021], [8.902, 0.118, 22.036], [0.928, 0.117, 21.846], [6.177, 0.117, 21.836], [8.818, 4.994, 18.116], [10.013, 5.371, 22.321], [9.347, 0.094, 14.797], [2.285, 10.277, 17.993], [3.82, 7.126, 15.255], [8.919, 1.051, 16.125], [8.22, 3.733, 14.909], [8.335, 3.528, 16.676], [7.465, 5.24, 14.64], [0.048, 9.386, 15.519], [0.252, 7.743, 16.055], [7.62, 0.613, 18.724], [5.941, 7.262, 15.26], [5.161, 4.451, 16.842], [2.103, 8.847, 20.044], [4.735, 0.027, 18.262], [4.882, 10.284, 11.465], [3.538, 1.456, 18.004], [3.313, 2.811, 14.958], [2.459, 6.418, 12.271], [4.794, 3.028, 18.027], [9.964, 7.066, 14.649], [2.28, 7.005, 18.362], [8.218, 6.806, 18.869], [6.866, 1.641, 10.934], [10.054, 8.91, 20.173]]}, "structure_after_r2SCAN": {"cell_angstrom": [10.5, 10.5, 29.0], "elements": "O O O O Si O Si O O O O O Si O O Si Si Si O Si Si O O O Si O Si O O Si O O O Si O O O O O Si Si O O Si O O O O O Si Si O O O O O O Si Si O Si O O O Si Si O O Si O O Si O O Hf Hf O O O O O O O O O Hf Hf O Hf O Hf Hf Hf Hf O O Hf O Hf O O O O O O O O Hf Hf O Hf Hf Hf O O O Hf O O O O O O Hf O Hf O O O O O O Hf Hf O O O Hf O O O O Hf Hf V O Ga O V O O O V O O Ga O O O Ga V Ga O O O O O O", "tags": "101100001101111010111001000011101101111100010001011101000000111001010010112112121122211212111222212212111212222211222221211211111212212111122212111111111111111111111111", "positions_angstrom": [[3.1, 5.924, 10.604], [8.443, 6.073, 7.692], [3.858, 5.762, 16.436], [3.187, 2.151, 13.178], [9.724, 2.888, 8.174], [2.887, 0.908, 7.878], [4.263, 3.494, 6.846], [10.034, 6.24, 5.683], [0.865, 9.104, 9.989], [1.661, 0.346, 11.862], [4.219, 4.968, 6.179], [8.165, 6.234, 10.194], [3.627, 1.778, 9.059], [5.57, 5.777, 9.548], [0.956, 2.86, 12.045], [7.697, 0.242, 5.704], [2.223, 1.858, 11.925], [8.454, 5.959, 6.059], [6.421, 5.264, 12.052], [10.061, 7.304, 12.938], [5.82, 8.261, 16.48], [3.634, 6.554, 8.041], [2.22, 6.694, 5.877], [9.924, 1.173, 13.364], [1.938, 1.7, 6.792], [7.77, 4.581, 5.469], [6.352, 8.117, 5.963], [4.83, 7.526, 5.819], [7.516, 4.03, 9.716], [5.905, 0.448, 10.383], [4.449, 8.127, 9.965], [3.028, 2.708, 6.09], [8.924, 8.787, 8.822], [8.717, 5.281, 9.039], [8.655, 2.882, 6.986], [9.076, 1.977, 9.359], [5.436, 7.941, 12.427], [8.501, 7.262, 12.545], [2.923, 2.039, 10.469], [8.088, 2.579, 10.499], [7.491, 9.409, 8.347], [9.236, 10.458, 5.26], [0.541, 7.594, 7.777], [1.336, 9.33, 11.551], [6.641, 9.567, 5.231], [3.904, 3.24, 8.438], [10.012, 4.357, 8.808], [6.835, 9.811, 9.748], [6.643, 8.289, 7.546], [4.128, 6.577, 9.571], [6.757, 5.415, 10.542], [2.78, 8.532, 11.861], [7.672, 0.173, 7.338], [0.202, 8.782, 12.549], [0.144, 10.117, 7.545], [0.609, 8.67, 5.376], [5.844, 3.1, 6.675], [0.024, 8.908, 8.625], [0.727, 7.261, 6.177], [7.322, 1.73, 5.151], [10.054, 2.698, 12.847], [2.146, 3.931, 15.35], [0.615, 6.285, 12.246], [1.306, 0.767, 5.62], [0.179, 10.134, 5.914], [4.435, 8.718, 11.482], [0.671, 2.4, 7.593], [9.856, 3.746, 14.054], [3.73, 6.478, 6.443], [7.495, 7.1, 5.417], [5.05, 1.062, 9.182], [7.357, 3.101, 6.058], [7.986, 3.416, 19.162], [2.287, 1.835, 19.314], [7.399, 7.111, 23.292], [1.038, 3.457, 19.611], [8.082, 9.745, 14.178], [8.547, 1.861, 23.72], [8.916, 3.098, 11.732], [8.873, 3.612, 21.907], [7.374, 2.621, 14.129], [2.37, 4.398, 18.522], [3.296, 5.357, 23.718], [0.899, 3.608, 21.714], [0.86, 8.86, 23.673], [3.452, 8.76, 18.379], [1.039, 0.123, 19.488], [8.548, 8.859, 23.72], [9.009, 1.914, 17.954], [6.147, 3.613, 21.708], [6.806, 6.76, 13.386], [8.63, 9.177, 18.368], [0.738, 7.318, 19.53], [7.399, 3.611, 23.294], [3.302, 8.864, 23.717], [6.106, 8.862, 23.662], [4.738, 8.863, 22.187], [10.388, 5.386, 19.886], [9.99, 8.861, 22.198], [3.302, 1.861, 23.716], [10.066, 0.175, 18.094], [3.618, 3.611, 21.899], [10.245, 1.825, 20.041], [3.242, 1.637, 16.041], [4.798, 8.76, 20.054], [3.623, 7.112, 21.907], [10.385, 5.839, 16.835], [4.738, 1.863, 22.187], [7.402, 0.11, 23.294], [0.858, 1.862, 23.675], [9.99, 1.862, 22.199], [2.152, 3.61, 23.297], [6.004, 0.018, 19.632], [4.828, 3.601, 15.115], [8.871, 7.114, 21.902], [6.102, 5.362, 23.664], [2.152, 7.111, 23.298], [6.149, 7.11, 21.706], [0.901, 7.114, 21.713], [7.234, 8.934, 16.844], [3.622, 0.114, 21.9], [5.221, 5.389, 20.093], [1.839, 7.332, 15.704], [2.156, 0.11, 23.299], [4.241, 8.74, 16.11], [6.338, 7.064, 19.55], [3.51, 6.322, 13.605], [10.378, 3.458, 17.98], [5.233, 1.854, 20.127], [0.854, 5.365, 23.666], [6.548, 5.074, 17.827], [8.544, 5.364, 23.717], [4.736, 5.36, 22.189], [6.003, 3.627, 19.476], [6.106, 1.864, 23.661], [7.284, 8.894, 19.813], [10.314, 8.111, 17.666], [1.903, 5.319, 16.919], [5.328, 7.592, 17.906], [8.875, 0.111, 21.908], [0.9, 0.11, 21.718], [6.15, 0.11, 21.707], [8.819, 5.014, 18.023], [9.986, 5.364, 22.193], [9.324, 0.1, 14.693], [2.27, 10.29, 17.881], [3.81, 7.141, 15.166], [8.89, 1.05, 16.013], [8.226, 3.76, 14.827], [8.31, 3.523, 16.575], [7.486, 5.284, 14.578], [0.016, 9.395, 15.393], [0.231, 7.754, 15.96], [7.609, 0.623, 18.624], [5.929, 7.272, 15.173], [5.154, 4.48, 16.752], [2.073, 8.849, 19.92], [4.729, 0.028, 18.127], [4.869, 10.295, 11.44], [3.546, 1.468, 17.908], [3.342, 2.825, 14.872], [2.424, 6.405, 12.219], [4.782, 3.045, 17.914], [9.94, 7.052, 14.552], [2.242, 7.016, 18.237], [8.214, 6.806, 18.79], [6.862, 1.652, 10.921], [10.031, 8.912, 20.04]]}, "run_times": ["melt and quench of 2 cells with the learned potential PET-MAD, 64 runs (168 atoms): 2,579 to 6,578 s each on 4 vCPUs (AMD EPYC, Intel Xeon).", "r²SCAN relaxation, 128 runs (168 atoms): 126 to 1,663 s each on 16 vCPUs (AMD EPYC, Intel Xeon).", "HSE06 single point, 4 runs (168 atoms): 616 to 1,709 s each on 16 vCPUs (AMD EPYC, Intel Xeon)."]}